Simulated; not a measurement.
{"formula": "NiZrSe2", "space_group": "P2/m", "property": "orbital make-up of the electronic states", "method": {"name": "r²SCAN, with Löwdin's projections of the states", "program": "our DFT code", "known_error": "In our tests on 61 crystals, our DFT code and VASP agreed within 0.05 eV on a centre and 1 point on a share nine times in ten, but another choice of orbitals often changes a share by 10 to 60% of itself, and typically moves a centre by 0.1 eV, or by 0.3 for an early metal's d and 0.7 for a metal's p."}, "notes": ["Our DFT code projects the states on free atoms' orbitals, made orthogonal by Löwdin's method, and our own script averages over energy, so counts and shares are approximate.", "A shell's centre is the mean energy of the middle 80% of its filled states, over all its element's atoms, and its marks are the means around their 10% and 90% points. Its count includes its share of the bonds, so a formally empty shell has one too.", "Energies are from the Fermi level, and states are counted down to −12 eV, or −17 for Zr 4d and Se 4p. A shell may have gaps between its marks, so its centre is a mean and needn't be a level. Weight in a distant band can pull a mark far out, and the centre too.", "Densities of states are of both spins, and are converged to about 5%, except beside narrow peaks and in dips. Those at the Fermi level are averaged over about 0.1 eV, so beside a steep edge they take in its tail.", "The rest of the states lies in shells that aren't named, such as most elements' outer s, or in no orbital, as between the atoms. Most metals' empty p shells aren't projected on, so their neighbours' counts and shares take in part of that weight.", "These states are calculated without spin–orbit coupling, which would split Se 4p."], "structure": {"cell": {"a": 6.097, "b": 3.864, "c": 6.59, "beta": 91.28}, "sites": [["Ni", "2m", 0.3299, 0, 0.3442], ["Zr", "1a", 0, 0, 0], ["Zr", "1f", 0, 0.5, 0.5], ["Se", "2m", 0.2668, 0, 0.6855], ["Se", "2n", 0.2641, 0.5, 0.1629]], "relaxed_in": "r²SCAN", "starting_structure": "a calculated one from the Alexandria database"}, "values": {"filled_shells": {"Ni 3d": {"electrons_per_atom": 8.9, "centre_eV": -1.87, "lower_mark_eV": -4.3, "upper_mark_eV": -0.8}, "Zr 4d": {"electrons_per_atom": 3.0, "centre_eV": -3.63, "lower_mark_eV": null, "upper_mark_eV": -0.9}, "Se 4p": {"electrons_per_atom": 4.5, "centre_eV": -4.72, "lower_mark_eV": -6.4, "upper_mark_eV": -2.2}}, "states_at_the_fermi_level_per_eV_per_atom": 0.11, "mean_states_per_eV_per_atom_in_ranges_from_the_fermi_level": {"−1.5 to 0 eV": 0.82, "−0.3 to 0 eV": 0.11, "0 to 0.3 eV": 0.2, "0 to 1.5 eV": 0.54}, "shares_at_the_fermi_level_percent": {"Ni 3d": 37, "Zr 4d": 37, "Se 4p": 21, "the rest": 4}, "states_at_the_fermi_level_per_eV_per_atom_of_its_element": {"Ni 3d": 0.16, "Zr 4d": 0.16, "Se 4p": 0.046}}, "ground_state": {"method": "r²SCAN", "program": "our DFT code", "energy_above_hull_meV_per_atom": 97, "magnetic_order": "none"}, "notes_on_the_results": {"notes": ["Part of Zr 4d lies far down, among the s bands, which pull its lower mark down to −9.3 eV, so that isn't given as a value.", "Within 1.5 eV of the Fermi level the density of states, per eV and atom and averaged over about 0.1 eV, is highest (1.42) at the lower end of that range. Within 1.5 eV of the Fermi level it is lowest (0.080) at −0.10 eV."]}, "run_times": {"this_property": ["Our DFT code, r²SCAN single point with density of states (8 atoms, 324 k-points, 1,870-point k-mesh for the density of states): 36 s on 16 vCPUs (AMD EPYC)."]}}